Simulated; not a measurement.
{"formula": "Na2AgPaS4", "space_group": "P2/m", "property": "orbital make-up of the electronic states", "method": {"name": "r²SCAN, with Löwdin's projections of the states", "program": "our DFT code", "known_error": "In our tests on 61 crystals, our DFT code and VASP agreed within 0.05 eV on a centre and 1 point on a share nine times in ten, but another choice of orbitals often changes a share by 10 to 60% of itself, and typically moves a centre by 0.1 eV, or by 0.3 for an early metal's d and 0.7 for a metal's p."}, "notes": ["Our DFT code projects the states on free atoms' orbitals, made orthogonal by Löwdin's method, and our own script averages over energy, so counts and shares are approximate.", "A shell's centre is the mean energy of the middle 80% of its filled states, over all its element's atoms, and its marks are the means around their 10% and 90% points. Its count includes its share of the bonds, so a formally empty shell has one too.", "Energies are from the valence-band top, and states are counted down to −12 eV, or −17 for Pa 6d and S 3p. A shell may have gaps between its marks, so its centre is a mean and needn't be a level. Weight in a distant band can pull a mark far out, and the centre too.", "In reality the 5f states of Pa are much changed by spin–orbit coupling and by correlation, which are left out, so their figures are only a rough guide.", "The shares of the highest filled and the lowest empty state are means over any states that are degenerate with them. Those within 0.3 eV can differ, since a flatter band nearby can outweigh that state.", "The rest of the states lies in shells that aren't named, such as most elements' outer s, or in no orbital, as between the atoms. Most metals' empty p shells aren't projected on, so their neighbours' counts and shares take in part of that weight.", "The d shell of Pa is wide enough to take in part of the neighbours' states, so its weight in the filled states can be too high.", "The remaining notes are on the crystal's structure and ground state.", "Few compounds of Pa have been made, so a missing competing phase is likelier than usual.", "r²SCAN puts Cu's and Ag's filled d levels too high, so such a compound's gap is typically 0.6 to 1.1 eV too narrow, and can close.", "With spin–orbit coupling a gap in r²SCAN is usually too narrow, so it needn't be nearer the real one than the gap without."], "values": {"filled_shells": {"Ag 4d": {"electrons_per_atom": 9.8, "centre_eV": -3.11, "lower_mark_eV": -4.1, "upper_mark_eV": -1.3}, "Pa 6d": {"electrons_per_atom": 2.7, "centre_eV": null, "lower_mark_eV": null, "upper_mark_eV": -2.1}, "Pa 5f": {"electrons_per_atom": 1.7, "centre_eV": -1.93, "lower_mark_eV": -3.5, "upper_mark_eV": -0.8}, "S 3p": {"electrons_per_atom": 4.7, "centre_eV": -2.7, "lower_mark_eV": -4.2, "upper_mark_eV": -0.9}}, "shares_within_0.3_eV_of_the_valence_band_top_percent": {"S 3p": 68, "Ag 4d": 24, "Pa 5f": 4, "Pa 6d": 1, "the rest": 2}, "shares_within_0.3_eV_of_the_conduction_band_bottom_percent": {"Pa 5f": 93, "Pa 6d": 3, "S 3p": 2, "the rest": 2}, "shares_of_the_highest_filled_state_percent": {"S 3p": 73, "Ag 4d": 25, "Pa 6d": 1, "the rest": 2}, "shares_of_the_lowest_empty_state_percent": {"Pa 5f": 96, "S 3p": 1, "the rest": 4}}, "structure": {"cell": {"a": 6.537, "b": 4.066, "c": 6.993, "beta": 108.13}, "sites": [["Na", "1a", 0, 0, 0], ["Na", "1e", 0.5, 0.5, 0], ["Ag", "1f", 0, 0.5, 0.5], ["Pa", "1g", 0.5, 0, 0.5], ["S", "2m", 0.2631, 0, 0.7317], ["S", "2n", 0.2683, 0.5, 0.2741]], "relaxed_in": "r²SCAN", "starting_structure": "a calculated one from the Alexandria database"}, "ground_state": {"method": "r²SCAN", "program": "our DFT code", "energy_above_hull_meV_per_atom": 28, "magnetic_order": "none"}, "notes_on_the_results": {"notes": ["Part of Pa 6d lies far down, among the s bands, which pull its lower mark down to −12.6 eV, and can pull its centre too, which comes out at −5.07 eV, so neither is given as a value."]}, "run_times": {"this_property": ["Our DFT code, r²SCAN single point with density of states (8 atoms, 175 k-points, 1,134-point k-mesh for the density of states): 26 s on 16 vCPUs (Intel Xeon)."]}}